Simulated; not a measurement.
{"material": "amorphous Nb₆₀La₃₄Ti₆ oxide", "family": "optical oxide films and glasses", "design": {"base": "Nb", "second": "La", "second_percent": 34, "third": "Ti", "third_percent": 6, "fourth": null, "fourth_percent": 0}, "nominal_atomic_percent": {"La": 10.86, "Nb": 19.17, "O": 68.05, "Ti": 1.92}, "method": "The learned potential PET-MAD-S 1.6 cooled 6 melts of about 100 atoms (starting temperature 3200 to 4400 K) at 71 to 96 K/ps, with its pressure corrected to DFT's, to 45% of their starting temperature, and then to 300 K in a few ps. r²SCAN+rVV10 then relaxed each glass's atoms and volume at 0 K. Springs kept the hot anions from pairing. So fast a quench leaves more disorder than a real glass has, and the composition may really crystallise or unmix. VASP then calculated the cells in r²SCAN+rVV10 at one k-point, without spin. A cell counts as relaxed if no force is over 0.15 eV/Å. A learned potential proposes how the ions follow a strain or a field, and directions in which it slides are pinned. That can leave one cell's modulus a fifth too high. The moduli are Voigt's averages, an upper bound. Neighbours are counted within 1.32 times the cation's usual distance to its three nearest anions, and their means are over the cations. The mean bond length averages each kind of bond's median. The formation energy is from the elements' crystals and molecules, whose runs had their own cutoff and k-meshes, with no correction. The electrons' responses are plain r²SCAN's. The spectrum is of independent electrons on a finer mesh, with the empty bands raised by HSE06's shift. Tauc's line is fitted where α is 30,000 to 200,000 per cm, and no gap is given where it ends well below the cells' lowest transitions. The index is at 633 nm, from ε∞ in a finite field, with that spectrum's dispersion.", "check_against_measurements": {"summary": "Against measurements on dense films and bulk glasses of oxides and oxynitrides, this method's mean error, and its root-mean-square error in a change, were: density 1% low and 5% (45 cases); Young's modulus 18% low and 21% (29 cases); index 1% high and 3% (34 cases); dielectric constant κ 3% low and 37% (76 cases); Tauc gap 13% low and 23% (31 cases, and 1 with no value). Over amorphous materials of all sorts, they were 1% high and 2% for 50 bond lengths, and 1% high and 13% for 53 coordination numbers. No formation energy or thermal conductivity was compared.", "properties": {"density": {"bar": "met", "least_change_taken_as_resolved": "12%"}, "Young's modulus": {"bar": "missed, with an error in a change of 21% (23% among films), against a bar of 11% and 64% for predicting no change", "least_change_taken_as_resolved": "26%"}, "refractive index": {"bar": "missed, with an error in a change of 4.1% among films, against a bar of 3.5% and 19% for predicting no change", "least_change_taken_as_resolved": "7%"}, "dielectric constant κ": {"bar": "missed, with an error in a change of 37% (45% among films), against a bar of 15% and 90% for predicting no change", "least_change_taken_as_resolved": "57%"}, "Tauc gap": {"bar": "missed, with an error in a change of 23%, against a bar of 9% and 39% for predicting no change", "least_change_taken_as_resolved": "26%"}, "mean bond length": {"bar": "missed, with an error in a change of 2.7% among films, against a bar of 2% and 22% for predicting no change", "least_change_taken_as_resolved": "4%"}, "mean coordination number": {"bar": "missed, with an error in a change of 13% (15% among films), against a bar of 10% and 69% for predicting no change", "least_change_taken_as_resolved": "17%"}}}, "known_limit": "In the comparison with measurements, five of nine films with much La or Zr had a calculated κ of 1.6 to 1.8 times the measured one, though two of LaLuO₃ had a third too little. So a rise in κ that comes from adding either may not be real.", "density_g_per_cm3": {"mean": 5.208, "standard_error": 0.06, "cells": 6}, "youngs_modulus_gpa": {"mean": 74.006, "standard_error": 5.414, "cells": 6}, "refractive_index": {"mean": 2.121, "standard_error": 0.019, "cells": 4}, "static_dielectric_constant": {"mean": 21.229, "standard_error": 1.014, "cells": 4}, "tauc_gap_ev": {"mean": 4.327, "standard_error": 0.066, "cells": 4}, "mean_coordination": {"mean": 6.391, "standard_error": 0.061, "cells": 6}, "mean_bond_length_angstrom": {"mean": 2.195, "standard_error": 0.007, "cells": 6}, "formation_energy_ev_per_atom": {"mean": -3.224, "standard_error": 0.006, "cells": 6}, "reuss_lower_bound_on_youngs_modulus_gpa": 51.765, "neighbours": {"La": {"O": {"number": 7.923, "median_distance_angstrom": 2.511}}, "Nb": {"O": {"number": 5.626, "median_distance_angstrom": 1.97}}, "O": {"La": {"number": 1.259, "median_distance_angstrom": 2.511}, "Nb": {"number": 1.582, "median_distance_angstrom": 1.97}, "Ti": {"number": 0.159, "median_distance_angstrom": 1.935}}, "Ti": {"O": {"number": 5.417, "median_distance_angstrom": 1.935}}}, "spectrum": {"note": "Near and below the gap it includes the defect states that so fast a quench leaves.", "photon_energy_ev": [3.3, 3.8, 4.3, 4.8, 5.3, 5.8, 6.3, 6.8, 7.3], "epsilon_2": [0.0, 0.0, 0.03, 0.434, 1.708, 3.453, 4.876, 5.388, 5.26]}, "notes_on_the_results": {"remarks": ["HSE06's highest filled and lowest empty levels at Γ, which may be a defect's, lie 4.09, 4.03, 4.65, 4.30 eV apart in the cells. It puts the six levels on each side of the gap 1.08 eV further apart, on average, than r²SCAN does.", "Tauc's line is fitted to the cells' mean r²SCAN spectrum of independent electrons, raised by that much, where α is 30,000 to 200,000 cm⁻¹. α first reaches 10,000 cm⁻¹ at 4.50 eV and 100,000 cm⁻¹ at 5.10 eV.", "The cells' own indices are 2.157, 2.087, 2.087, 2.152, and those cells' mean density is 5.150 g/cm³."]}, "run_times": ["melt and quench on the learned potential PET-MAD-S 1.6 (with VASP's single points, to correct its pressure), 6 runs (100 to 101 atoms): 6,275 to 9,682 s each on 4 vCPUs (AMD EPYC).", "r²SCAN+rVV10 relaxation in VASP, 6 runs (100 to 101 atoms): 686 to 3,603 s each on 16 vCPUs (AMD EPYC, Intel Xeon).", "r²SCAN response to a field in VASP, 4 runs (100 atoms): 3,274 to 7,006 s each on 16 vCPUs (AMD EPYC, Intel Xeon).", "r²SCAN response to a field in VASP (again, by damped steps, as the Born charges had missed their sum rule), 2 runs (100 atoms): 3,664 to 4,976 s each on 16 vCPUs (AMD EPYC, Intel Xeon).", "r²SCAN+rVV10 force constants in VASP, 4 runs (100 atoms): 517 to 1,656 s each on 16 vCPUs (AMD EPYC).", "r²SCAN+rVV10 elastic constants in VASP, 6 runs (100 to 101 atoms): 755 to 2,667 s each on 16 vCPUs (AMD EPYC, Intel Xeon).", "HSE06 levels in VASP, 4 runs (100 atoms): 306 to 668 s each on 16 vCPUs (AMD EPYC).", "r²SCAN optical spectrum in VASP, 4 runs (100 atoms): 534 to 1,820 s each on 16 vCPUs (AMD EPYC)."]}